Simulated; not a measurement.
{"formula": "TlLaGeSe4", "space_group": "Pbca", "property": "point defect", "of": {"defect": "Tl on La's site"}, "method": {"name": "r²SCAN+rVV10 supercell at one k-point, searched from several starting structures in PBEsol, corrected for its size, and set against HSE06's band edges", "program": "VASP 6.6.1, with our DFT code for the band edges and the permittivity, and pydefect 0.10.1 for the correction"}, "notes": ["Charges from +2 to −2 were calculated, in a supercell of 112 atoms whose images lie 13.6 Å apart. There, at one mean-value k-point, away from Γ, VASP relaxed 17 defect structures with PBEsol, and then, with r²SCAN+rVV10, the best at each charge that the defect held. A relaxation stops, often at its first step in the second functional, once it is predicted to gain under 4 meV more in the first or 8 meV in the second, and that gain is counted. One that runs out of steps may have up to 50 meV left. The size correction (after Kumagai and Oba) uses a static permittivity taken as 14.4 to 19.1 by axis. In our DFT code's perturbation theory with r²SCAN a polar vibration is too near zero in frequency to fix the permittivity, and that vibration is taken as real and very soft.", "An electron that might trap itself beside it wasn't sought. This Tl has no valence electron left to give once the defect's charge is 0, so at +2 the further holes are on the host's atoms. Only the nearest neighbours are listed, so longer bonds may be left out.", "The remaining notes are on the crystal's structure and ground state.", "The gap in r²SCAN+rVV10 is typically 20 to 30% too narrow, by our tests.", "With spin–orbit coupling a gap in r²SCAN+rVV10 is usually too narrow, so it needn't be nearer the real one than the gap without."], "caution": "Some of these results are doubtful; see the notes after them.", "structure": {"cell": {"a": 7.132, "b": 19.116, "c": 11.54}, "sites": [["Tl", "8c", 0.1695, 0.1969, 0.2476], ["La", "8c", 0.2277, 0.0664, 0.8935], ["Ge", "8c", 0.2158, 0.1134, 0.5564], ["Se", "8c", 0.0331, 0.685, 0.0015], ["Se", "8c", 0.0726, 0.5844, 0.4069], ["Se", "8c", 0.0932, 0.6605, 0.7031], ["Se", "8c", 0.1232, 0.0047, 0.6411]], "relaxed_in": "r²SCAN+rVV10", "starting_structure": "a measured one from the Crystallography Open Database"}, "values": {"stable_charges": null, "transition_levels": null, "formation_energy_with_fermi_level_at_valence_band_top_eV": null, "formation_energy_with_fermi_level_in_mid_gap_eV": null}, "ground_state": {"method": "r²SCAN+rVV10", "program": "our DFT code", "energy_above_hull_meV_per_atom": 0, "magnetic_order": "none"}, "notes_on_the_results": {"notes": ["The band edges are HSE06's, by our DFT code, 2.0 eV apart. Aligned by the mean electrostatic potential, HSE06's valence-band top lies 0.20 eV below r²SCAN+rVV10's, and its conduction-band bottom 0.18 eV above r²SCAN+rVV10's, whose gap is 1.61 eV with the supercell's settings. These values leave out spin–orbit coupling, which narrows the ground state's gap by 0.13 eV. Unless it is said below, a deep level stays put while those edges move, so its depth changes by that edge's shift.", "The defect's levels aren't settled, since not every starting structure settled in the search for a distortion that traps a hole there.", "What follows is what came out all the same, and none of it is settled. As the Fermi level rises through the gap, the defect's charge goes from +2 to 0, then −1, then −2. (+2/0) lies 0.15 eV above the valence-band top and 1.84 eV below the conduction-band bottom. It takes more than one electron at once (negative U), and there the charge +1 lies 0.16 eV higher. (0/−1) lies 0.53 eV above the valence-band top and 1.46 eV below the conduction-band bottom. (−1/−2) lies 0.55 eV above the valence-band top and 1.44 eV below the conduction-band bottom.", "At a charge of 0, it has 7 Se at 2.85 to 3.48 Å and 1 Ge at 3.55 Å, where La had 8 Se at 3.08 to 3.34 Å and 1 Ge at 3.64 Å (of which 1 Se is now 3.59 Å away). At a charge of −1, with one unpaired electron and 59% of the atoms' spin on one Tl and three Se, it has 8 Se at 3.10 to 3.53 Å and 1 Ge at 3.63 Å, where La had 8 Se at 3.08 to 3.34 Å and 1 Ge at 3.64 Å. At a charge of +2, it has 6 Se at 2.71 to 3.45 Å and 1 Ge at 3.72 Å, where La had 8 Se at 3.08 to 3.34 Å and 1 Ge at 3.64 Å (of which 2 Se are now 3.60 to 4.25 Å away), and lies 0.6 Å off the site, and two Se have formed a bond of 2.41 Å. At a charge of −2, it has 8 Se at 3.21 to 3.45 Å and 2 Ge at 3.69 to 3.80 Å, where La had 8 Se at 3.08 to 3.34 Å and 2 Ge at 3.64 to 3.80 Å.", "Formation energy, not settled: 0.08 eV with the Fermi level in mid-gap (0.70 eV at the valence-band top and −1.91 eV at the conduction-band bottom), under the conditions of growth that favour the defect most, with chemical potentials, counted from the elements at 0 K, of −0.73 eV for Tl and −6.02 eV for La, in equilibrium with solid Tl₂GeSe₄ (structure by analogy). Under the conditions that favour it least, it costs 0.84 eV more. Where the energy is below zero, the defect would form until it had moved the Fermi level.", "At a charge of −1 the defect can capture an electron from the conduction-band bottom, which frees 1.44 eV. Its luminescence isn't settled, since its levels aren't, so these numbers are only for information. The atoms then move, by 4.8 amu^½ Å in mass-weighted distance, and give 0.29 eV to phonons, so the emission peaks at 1.15 eV. Of that relaxation, 0.09 eV is the correction for the cell's size, mostly for the ions' polarisation beyond it. The motion and its forces are only those within the cell. By the forces that set off that motion, the phonons' mean energy is 16 meV, and so the Huang–Rhys factor is 18. That makes the band 0.16 eV wide at half its height in the cold, and 0.29 eV at 300 K. The two states' parabolas cross 1.1 eV up, which is the classical barrier to capture without light. Any error in HSE06's gap passes into these energies.", "That near the valence-band top, and at so high a charge, (+2/0) may not lie in the gap at all, given the error of the correction for the cell's size. Not every starting structure settled in the search for a distortion that traps a hole at a charge of 0, so a lower state at a charge of +1 may have been missed.", "These further numbers aren't settled. At a charge of +1 the search for a trapped hole found one that is bound by 0.08 eV, but its level reached the gap's other edge, where this method can't follow it. The distortion that traps the hole costs 0.27 eV, so that its light would peak at 1.64 eV.", "The remaining notes are on the crystal's structure and ground state.", "The ground state's band edges weren't searched for again with spin–orbit coupling, so its gap with that may be too wide."], "on_the_method": {"known_error": "This sort of defect wasn't checked systematically, but donors' levels deeper than 0.1 eV were 0.4 eV from measured ones on average, and anion vacancies' 0.6 eV; formation energies were 0.5 eV off for Schottky and Frenkel pairs, nearly all in halides, and a like calculation of neutral oxygen vacancies was 0.8 eV off."}}, "run_times": {"this_property": ["Our DFT code, r²SCAN single point (56 atoms, 6 k-points): 1.7 min on 4 vCPUs (Intel Xeon).", "Our DFT code, r²SCAN single point (56 atoms, 30 k-points): 59 s on 16 vCPUs (Intel Xeon).", "Our DFT code, r²SCAN single point with band energies, 5 runs (56 atoms): from 33 s (6 k-points, bands at 23 k-points) to 1.8 min (6 k-points, bands at 42 k-points) on 16 vCPUs, summing to 4.8 min.", "Our DFT code, HSE06 single point with band energies (56 atoms, 4 k-points, bands at 3 k-points): 17 min on 32 vCPUs (Intel Xeon).", "Our DFT code, r²SCAN DFPT Γ-point phonons, permittivity and Born charges with their ground state (56 atoms, 12 k-points, further k-points of its own for the field's response): 16 min on 16 vCPUs (Intel Xeon).", "pydefect, finite-size charge corrections, 27 runs: 2 to 4 s each on 4 vCPUs, summing to 64 s.", "Its runs, timed or not, include those on the perfect crystal, and any on an element, but not those behind its hull of competing phases."]}}